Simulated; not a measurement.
{"material": "amorphous SiO₂/largely crystalline HfO₂ with an oxide layer of 75% Mo and 25% La", "family": "dipole layers between amorphous silica and largely crystalline hafnia", "design": {"dopant": "Mo", "codopant": "La", "share": 25}, "added_cations_1e14_per_cm2": {"La": 1.81, "Mo": 5.44}, "method": "Learned potentials made this structure. NEP89 quenched the two films, and PET-MAD relaxed them, and then, with every mass set to 25 u, melted the middle of the stack at 5000 K, held it at 3200 K for 4.5 ps, cooled it to 1400 K in 9 ps and then to 100 K, and relaxed it. r²SCAN at 500 eV (PAW, Γ point, dipole correction) then relaxed it for up to 12 steps, towards 0.12 eV/Å. Atoms tagged 0 stayed where the potentials put them, and those tagged 2 moved as one body. The undoped stacks' and crystalline oxides' values were calculated beforehand in the DFT code, with the same PAW files. A threshold shift is the vacuum step of a blank, which is the same stack with a layer of HfO₂, less this stack's.", "check_against_measurements": "This method missed its check: for six elements, differences between mean shifts were 0.32 V off, where 0.25 was allowed and predicting no change gives 0.44. That supports a large change's direction, and not its size. The other quantities are unchecked. No measured shift was compared for Mo.", "limits": "There is no silicon channel, gate metal or fixed charge, and the layer was put at the interface by hand. The potentials have no explicit long-range electrostatics. PET-MAD's energies favour large dipoles more than r²SCAN's do, so it probably exaggerates differences between layers. The slab's free faces can set its gap. The melt's height is fixed by an assumed volume for each oxide, which the added thickness mostly repeats.", "note": "This is one small glass. Its step scatters from glass to glass by 0.6 to 1.2 V, depending on the layer, so only the mean of many is a prediction. A state's shares are as the DFT code divides it among the atoms, and another division would give other shares.", "zero_of_the_shifts": "The blank only adds HfO₂ to HfO₂, which should shift nothing, yet its vacuum step lies 0.26 ± 0.05 V from that of the stack with no layer, for an unknown cause. So the zero of these shifts is unsure by about that much, and those from the blank were mostly more negative than the measured ones.", "threshold_shift_of_all_cells_V": {"mean": -0.326, "standard_error": 0.084, "cells": 125, "mean_from_the_stack_with_no_layer": -0.053}, "r2SCAN": {"vacuum_step_hafnia_less_silica_eV": -0.525, "slab_gap_eV": 2.12, "highest_filled_state_shares": {"O": 0.96, "Si": 0.0, "Hf": 0.04, "La": 0.0, "Mo": 0.0}, "lowest_empty_state_shares": {"O": 0.39, "Si": 0.0, "Hf": 0.03, "La": 0.0, "Mo": 0.57}, "threshold_shift_V": -1.12, "largest_force_left_eV_per_angstrom": 0.442, "dopants": {"La": {"effective_coordination_number": 5.35, "oxygen_bond_angstrom": 2.425, "share_of_its_oxygens_on_Si": 0.2, "share_of_its_oxygens_on_Hf": 0.6}, "Mo": {"effective_coordination_number": 4.05, "oxygen_bond_angstrom": 1.803, "share_of_its_oxygens_on_Si": 0.08, "share_of_its_oxygens_on_Hf": 0.62}}, "Si_O_Si_bridges": 46, "oxygens_on_one_Si": 4, "O_O_bonds": 0}, "structure_from_the_learned_potentials": {"cell_angstrom": [10.5, 10.5, 30.0], "elements": "O Si Si O O Si Si O O Si O O Si O O O O O Si O O O O O O O O O Si O O Si O O O Si Si O O O Si O O O Si O O Si O O Si Si Si O Si O O O O Si O O Si Si Si O Si Si O O O O O O Hf O Hf Hf O O O O Hf Hf O Hf O O O O O O Hf Hf O O Hf Hf O O Hf O O Hf Hf O O O O Hf Hf O O Hf O O Hf O O O O O Hf O O Hf O Hf O Hf O O O O Hf O O O Hf O O O O Hf O O O La O O Mo O Mo O O O Mo O La O O O O O O O O O Mo Mo Mo O O", "tags": "01110100000101101000111101010101000000001111011110100011100101011101100111221122212122111222121122112212222111121121112212121211122222121122112111111111111111111111111111111", "positions_angstrom": [[0.079, 10.281, 7.45], [7.246, 1.647, 13.153], [7.973, 5.205, 10.492], [1.16, 3.611, 9.622], [1.404, 2.57, 7.246], [6.481, 3.094, 8.89], [5.028, 10.358, 6.814], [2.867, 2.865, 5.136], [10.083, 4.404, 7.469], [9.795, 4.608, 5.858], [2.537, 8.238, 8.218], [7.121, 1.828, 9.779], [1.362, 2.436, 5.624], [9.039, 8.59, 11.412], [4.923, 0.245, 10.779], [9.0, 10.304, 5.29], [8.164, 6.698, 9.835], [5.268, 10.115, 8.393], [1.043, 3.939, 8.046], [8.203, 4.44, 5.507], [8.699, 9.106, 8.855], [5.476, 6.44, 11.624], [10.48, 2.509, 11.75], [0.707, 9.012, 9.864], [4.459, 1.349, 6.51], [0.257, 10.364, 12.097], [0.972, 0.906, 5.234], [4.217, 8.198, 10.137], [0.024, 10.211, 5.812], [2.213, 4.401, 17.318], [4.045, 9.175, 6.281], [5.698, 1.666, 10.637], [6.815, 3.069, 7.29], [0.403, 8.743, 5.291], [2.076, 5.134, 7.651], [9.358, 0.05, 8.502], [3.682, 5.298, 7.873], [0.218, 3.483, 5.097], [10.279, 6.094, 5.408], [7.656, 1.917, 5.171], [4.206, 6.641, 10.634], [0.858, 7.73, 12.202], [7.802, 5.217, 12.067], [0.703, 5.0, 11.912], [0.621, 7.326, 6.031], [4.06, 5.578, 9.431], [6.016, 2.062, 12.173], [5.226, 9.442, 9.875], [6.642, 8.848, 10.37], [2.228, 7.192, 5.82], [0.144, 8.919, 11.374], [4.264, 2.882, 5.982], [7.805, 0.562, 6.036], [8.265, 0.832, 7.581], [9.813, 1.076, 11.467], [4.983, 2.719, 9.583], [6.869, 4.531, 9.502], [6.435, 10.212, 6.032], [4.238, 3.925, 7.239], [1.423, 6.378, 11.478], [4.31, 6.599, 7.119], [1.164, 6.537, 9.876], [3.308, 7.849, 6.829], [0.159, 3.858, 10.869], [1.134, 7.804, 8.858], [9.733, 0.842, 9.862], [7.058, 3.302, 5.719], [8.103, 8.269, 10.089], [9.302, 4.319, 10.178], [5.545, 3.432, 5.102], [0.199, 7.421, 7.616], [8.424, 0.885, 12.284], [8.946, 7.167, 21.323], [5.836, 7.791, 18.002], [4.236, 3.824, 23.377], [0.354, 3.827, 24.851], [0.606, 6.829, 15.956], [7.369, 5.71, 21.13], [5.652, 5.579, 22.894], [3.122, 5.574, 23.089], [2.796, 0.323, 24.9], [3.837, 10.233, 17.914], [6.9, 2.073, 24.477], [7.955, 6.88, 17.728], [8.373, 5.575, 23.089], [6.901, 9.073, 24.477], [4.817, 5.594, 14.526], [6.184, 10.21, 17.065], [8.998, 0.128, 21.228], [8.045, 7.323, 24.901], [5.605, 3.827, 24.849], [5.649, 2.077, 22.892], [2.493, 2.2, 21.062], [1.651, 9.072, 24.479], [4.666, 4.784, 17.13], [6.835, 3.861, 21.508], [1.651, 5.573, 24.48], [4.237, 7.325, 23.378], [2.284, 7.207, 17.353], [9.524, 0.724, 18.395], [1.65, 2.074, 24.477], [0.355, 0.327, 24.85], [5.501, 3.698, 19.177], [9.488, 3.824, 23.377], [9.487, 7.326, 23.378], [0.354, 7.329, 24.853], [0.4, 2.078, 22.894], [3.26, 3.266, 14.987], [1.051, 1.163, 20.143], [10.433, 4.762, 19.57], [3.527, 4.221, 18.993], [3.123, 9.073, 23.089], [4.432, 8.251, 13.655], [6.595, 3.862, 17.525], [8.046, 0.323, 24.9], [4.086, 0.901, 21.212], [9.788, 9.482, 17.568], [4.019, 3.638, 21.207], [2.795, 7.321, 24.902], [3.122, 2.076, 23.088], [6.447, 7.409, 20.76], [8.372, 9.075, 23.089], [2.046, 0.643, 18.439], [2.797, 3.823, 24.903], [1.135, 1.503, 16.978], [9.486, 0.325, 23.376], [7.411, 1.924, 19.728], [5.793, 2.402, 20.78], [9.925, 6.261, 17.493], [4.236, 0.325, 23.376], [5.604, 0.328, 24.85], [0.402, 5.579, 22.895], [8.373, 2.075, 23.087], [5.604, 7.328, 24.853], [7.919, 8.836, 20.845], [0.401, 9.078, 22.893], [9.557, 3.78, 21.047], [3.66, 8.621, 19.801], [6.901, 5.573, 24.479], [5.651, 9.077, 22.894], [7.917, 5.366, 19.172], [10.094, 3.188, 18.47], [8.047, 3.823, 24.902], [9.314, 1.779, 20.1], [7.272, 5.444, 16.487], [2.153, 5.878, 15.003], [1.703, 4.046, 20.118], [8.374, 4.964, 14.246], [9.415, 0.529, 15.869], [1.165, 9.243, 18.602], [5.68, 0.753, 15.748], [8.118, 2.678, 16.992], [2.242, 7.518, 19.068], [0.388, 8.771, 15.946], [5.63, 2.432, 16.359], [7.046, 7.335, 13.972], [9.843, 2.142, 16.669], [6.789, 0.431, 14.217], [8.915, 8.978, 14.36], [3.392, 6.18, 19.504], [3.007, 6.351, 11.699], [10.206, 3.379, 15.513], [6.235, 9.955, 19.852], [8.659, 8.503, 18.996], [8.333, 8.436, 16.464], [0.846, 6.751, 19.811], [4.131, 0.361, 15.252], [3.221, 2.186, 19.07], [5.4, 6.889, 13.466], [5.099, 9.211, 18.747], [3.261, 4.699, 15.849], [7.75, 2.847, 14.01], [9.816, 6.792, 14.485]]}, "structure_after_r2SCAN": {"cell_angstrom": [10.5, 10.5, 30.0], "elements": "O Si Si O O Si Si O O Si O O Si O O O O O Si O O O O O O O O O Si O O Si O O O Si Si O O O Si O O O Si O O Si O O Si Si Si O Si O O O O Si O O Si Si Si O Si Si O O O O O O Hf O Hf Hf O O O O Hf Hf O Hf O O O O O O Hf Hf O O Hf Hf O O Hf O O Hf Hf O O O O Hf Hf O O Hf O O Hf O O O O O Hf O O Hf O Hf O Hf O O O O Hf O O O Hf O O O O Hf O O O La O O Mo O Mo O O O Mo O La O O O O O O O O O Mo Mo Mo O O", "tags": "01110100000101101000111101010101000000001111011110100011100101011101100111221122212122111222121122112212222111121121112212121211122222121122112111111111111111111111111111111", "positions_angstrom": [[0.079, 10.281, 7.45], [7.412, 1.803, 13.087], [7.917, 5.318, 10.638], [1.096, 3.658, 9.625], [1.404, 2.57, 7.246], [6.528, 3.135, 8.909], [5.028, 10.358, 6.814], [2.867, 2.865, 5.136], [10.083, 4.404, 7.469], [9.795, 4.608, 5.858], [2.537, 8.238, 8.218], [7.149, 1.847, 9.77], [1.362, 2.436, 5.624], [9.096, 8.653, 11.399], [4.937, 0.327, 10.784], [9.0, 10.304, 5.29], [8.139, 6.757, 9.874], [5.268, 10.115, 8.393], [1.043, 3.939, 8.046], [8.203, 4.44, 5.507], [8.693, 9.118, 8.848], [5.625, 6.438, 11.311], [10.573, 2.519, 11.746], [0.716, 9.034, 9.824], [4.459, 1.349, 6.51], [0.338, 10.401, 12.064], [0.972, 0.906, 5.234], [4.239, 8.265, 10.085], [0.024, 10.211, 5.812], [2.252, 5.299, 16.908], [4.045, 9.175, 6.281], [5.734, 1.732, 10.657], [6.815, 3.069, 7.29], [0.403, 8.743, 5.291], [2.076, 5.134, 7.651], [9.358, 0.05, 8.502], [3.682, 5.298, 7.873], [0.218, 3.483, 5.097], [10.279, 6.094, 5.408], [7.656, 1.917, 5.171], [4.237, 6.705, 10.558], [0.905, 7.78, 12.189], [7.693, 5.518, 12.219], [0.844, 5.03, 11.958], [0.621, 7.326, 6.031], [4.023, 5.586, 9.416], [6.102, 2.147, 12.175], [5.251, 9.514, 9.9], [6.676, 8.958, 10.433], [2.228, 7.192, 5.82], [0.2, 8.956, 11.343], [4.264, 2.882, 5.982], [7.805, 0.562, 6.036], [8.265, 0.832, 7.581], [9.889, 1.106, 11.432], [5.026, 2.789, 9.602], [6.936, 4.548, 9.567], [6.435, 10.212, 6.032], [4.238, 3.925, 7.239], [1.507, 6.429, 11.497], [4.31, 6.599, 7.119], [1.185, 6.559, 9.896], [3.308, 7.849, 6.829], [0.192, 3.919, 10.945], [1.137, 7.801, 8.855], [9.779, 0.87, 9.83], [7.058, 3.302, 5.719], [8.114, 8.328, 10.118], [9.272, 4.431, 10.447], [5.545, 3.432, 5.102], [0.199, 7.421, 7.616], [8.485, 0.892, 12.215], [8.855, 7.98, 21.222], [6.01, 8.317, 17.991], [4.228, 4.645, 23.218], [0.346, 4.648, 24.692], [0.98, 7.144, 16.028], [7.296, 6.574, 21.028], [5.644, 6.4, 22.735], [3.114, 6.395, 22.93], [2.788, 1.144, 24.74], [4.052, 10.518, 18.134], [6.892, 2.894, 24.318], [8.073, 7.428, 17.628], [8.365, 6.396, 22.93], [6.893, 9.894, 24.318], [5.199, 5.78, 14.242], [6.458, 10.718, 17.178], [8.984, 1.009, 21.034], [8.037, 8.144, 24.742], [5.597, 4.648, 24.69], [5.641, 2.898, 22.732], [2.527, 3.011, 20.894], [1.643, 9.893, 24.32], [4.773, 5.213, 16.821], [6.938, 4.653, 21.35], [1.643, 6.394, 24.32], [4.23, 8.145, 23.219], [2.47, 7.932, 17.394], [9.504, 1.328, 18.18], [1.643, 2.894, 24.318], [0.347, 1.148, 24.691], [5.508, 4.565, 19.037], [9.48, 4.645, 23.218], [9.479, 8.147, 23.218], [0.346, 8.15, 24.694], [0.392, 2.899, 22.734], [3.271, 3.808, 14.679], [1.115, 1.907, 19.957], [10.471, 5.478, 19.317], [3.531, 4.893, 18.6], [3.115, 9.894, 22.93], [4.95, 8.309, 13.13], [6.791, 4.198, 17.539], [8.038, 1.144, 24.741], [4.066, 1.666, 21.055], [10.002, 10.043, 17.473], [4.087, 4.393, 21.083], [2.788, 8.142, 24.742], [3.114, 2.897, 22.929], [6.393, 8.328, 20.474], [8.364, 9.896, 22.93], [2.294, 1.177, 18.467], [2.789, 4.644, 24.744], [1.316, 1.888, 16.987], [9.478, 1.146, 23.217], [7.46, 3.004, 19.222], [5.814, 3.279, 20.613], [10.096, 6.763, 17.526], [4.228, 1.146, 23.217], [5.596, 1.149, 24.691], [0.394, 6.4, 22.736], [8.365, 2.896, 22.928], [5.596, 8.148, 24.693], [8.052, 9.706, 20.655], [0.393, 9.898, 22.734], [9.686, 4.413, 20.817], [3.772, 9.106, 20.115], [6.893, 6.394, 24.32], [5.643, 9.898, 22.735], [8.145, 6.16, 19.243], [10.168, 3.835, 18.225], [8.039, 4.644, 24.742], [9.411, 2.568, 19.793], [7.459, 5.862, 16.553], [2.559, 6.626, 14.725], [1.792, 4.732, 19.776], [8.611, 5.109, 14.444], [9.704, 0.959, 15.682], [1.28, 9.874, 18.636], [5.9, 1.128, 15.83], [8.376, 3.294, 16.484], [2.427, 8.148, 19.128], [0.561, 9.08, 15.928], [5.803, 2.837, 16.408], [7.451, 7.551, 13.897], [10.069, 2.57, 16.45], [6.967, 0.758, 14.283], [9.269, 9.159, 14.31], [3.558, 6.741, 19.376], [3.093, 6.447, 11.674], [10.638, 3.722, 15.276], [6.397, 10.786, 19.809], [8.818, 9.164, 18.883], [8.513, 8.958, 16.39], [1.012, 7.373, 19.812], [4.334, 0.627, 15.48], [3.387, 2.864, 18.898], [5.949, 6.952, 13.124], [5.318, 9.585, 19.024], [3.514, 5.276, 15.462], [8.134, 3.062, 13.651], [10.104, 6.923, 14.634]]}, "run_times": ["melt and quench of 2 cells with the learned potential PET-MAD, 64 runs (173 atoms): 2,351 to 5,609 s each on 4 vCPUs (AMD EPYC, Intel Xeon).", "r²SCAN relaxation, 127 runs (173 atoms): 161 to 933 s each on 16 vCPUs (AMD EPYC, Intel Xeon).", "HSE06 single point, 4 runs (173 atoms): 524 to 1,061 s each on 16 vCPUs (AMD EPYC, Intel Xeon)."]}